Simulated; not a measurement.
{"formula": "La3Rh4Sn4", "space_group": "I-43m", "property": "Mössbauer parameters", "of": {"nucleus": "119Sn"}, "method": {"name": "r²SCAN", "program": "dft", "known_error": "In our tests its isomer shifts missed 27 measured ones by 0.12 mm/s on average, and its splittings were typically a quarter off, and too large for tin(II)."}, "notes": ["The parameters are for atoms at rest. Velocities are for the γ ray of 23.87 keV. The splitting has the sign of eQVzz, for the excited level's tabulated quadrupole moment Q of −132 mb (Stone, IAEA, INDC(NDS)-0833, 2021).", "The hyperfine field rests on the calculated magnetic order, leaves out its orbital and dipolar parts, and isn't given as a value. At Sb in Pd₂MnSb it was 15% too large (Phys. Rev. C 13, OSTI 7362589).", "The isomer shift is against CaSnO₃ or SnO₂, from the density at the nucleus by a straight line that is fitted to the measured shifts of 27 sites. How well it ranks similar crystals hasn't been tested.", "Spin–orbit coupling is left out, which can move the gradients at and beside Sn. In our tests it moved some heavy elements' by next to nothing, and Bi's in Bi₂Se₃ by over half.", "The gradients are those of the magnetic state, whose order, uneven filling of the orbitals or slight distortion can give a site a gradient or an asymmetry that the structure's symmetry forbids."], "caution": "The crystal's structure or ground state is in some doubt; see the notes after the results.", "values": {"sites": {"Sn": {"isomer_shift_mm_per_s": 1.8, "quadrupole_splitting_mm_per_s": 1.7, "Vzz_1e21_V_per_m2": -20.5, "asymmetry": 0, "Vzz_axis": "along ⟨111⟩ (towards a neighbouring Rh)", "contact_hyperfine_field_T": null}}}, "structure": {"cell": {"a": 8.053}, "sites": [["La", "6b", 0, 0.5, 0.5], ["Rh", "8c", 0.1245, 0.1245, 0.1245], ["Sn", "8c", 0.3059, 0.3059, 0.3059]], "relaxed_in": "r²SCAN", "starting_structure": "a guess, made by putting other elements into a structure that a learned potential had relaxed, and scaling its cell"}, "ground_state": {"method": "r²SCAN", "program": "dft", "energy_above_hull_meV_per_atom": 119, "magnetic_order": "ferromagnetic"}, "notes_on_the_results": {"notes": ["At Sn the calculation gives a contact hyperfine field of +0.7 T, counted as positive along the crystal's net spin moment.", "By Löwdin's projections, Sn's valence shell holds 1.38 s and 2.82 p electrons, of which the p orbital along the axis of Vzz holds 1.03 electrons, and the two across it 0.89 each on average. These counts move charge from anions to cations, so they compare only between sites with like neighbours, and to about 0.03 electron. In our tests an imbalance of under 0.2 electron followed the gradient poorly. In a few test crystals an s electron was worth about +3.6 mm/s of shift, and a p electron −0.4.", "The remaining notes are on the crystal's structure and ground state.", "Another structure of this formula, one from Alexandria in space group Immm, lies 75 meV per atom below the crystal.", "DFT often gives a metal weak moments that the real one lacks, so this one's may not be real."]}, "run_times": {"this_property": ["r²SCAN single point with electric field gradients (11 atoms, 9×9×9 k-mesh, spin-polarised): 30 s on 16 vCPUs (AMD EPYC).", "r²SCAN single point with electric field gradients (11 atoms, 7×7×7 k-mesh, spin-polarised): 1.8 min on 4 vCPUs (Intel Xeon).", "r²SCAN single point (11 atoms, 7×7×7 k-mesh, spin-polarised): 2.6 min on 4 vCPUs (Intel Xeon).", "Together these used 26 vCPU-minutes."]}}